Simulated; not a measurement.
{"formula": "BaLaB12", "space_group": "P4/mmm", "property": "orbital make-up of the electronic states", "method": {"name": "r²SCAN, with Löwdin's projections of the states", "program": "our DFT code", "known_error": "In our tests on 61 crystals, our DFT code and VASP agreed within 0.05 eV on a centre and 1 point on a share nine times in ten, but another choice of orbitals often changes a share by 10 to 60% of itself, and typically moves a centre by 0.1 eV, or by 0.3 for an early metal's d and 0.7 for a metal's p."}, "notes": ["Our DFT code projects the states on free atoms' orbitals, made orthogonal by Löwdin's method, and our own script averages over energy, so counts and shares are approximate.", "A shell's centre is the mean energy of the middle 80% of its filled states, over all its element's atoms, and its marks are the means around their 10% and 90% points. Its count includes its share of the bonds, so a formally empty shell has one too.", "Energies are from the Fermi level, and states are counted down to −12 eV, or −17 for Ba 5p, La 5d and B 2p. A shell may have gaps between its marks, so its centre is a mean and needn't be a level. Weight in a distant band can pull a mark far out, and the centre too.", "Densities of states are of both spins, and are converged to about 5%, except beside narrow peaks and in dips. Those at the Fermi level are averaged over about 0.1 eV, so beside a steep edge they take in its tail.", "The rest of the states lies in shells that aren't named, such as most elements' outer s, or in no orbital, as between the atoms. Most metals' empty p shells aren't projected on, so their neighbours' counts and shares take in part of that weight.", "The empty d shell of Ba is projected on for the shares, and not for the counts.", "The d shells of Ba and La are wide enough to take in part of the neighbours' states, so their weight in the filled states and at the Fermi level can be too high.", "The f shell of La is empty in the free atom, so its count is mixed in from other states, and its weight in the filled states and at the Fermi level depends much on the projection.", "These states are calculated without spin–orbit coupling, which would split Ba 5p."], "structure": {"cell": {"a": 4.203, "c": 8.418}, "sites": [["Ba", "1a", 0, 0, 0], ["La", "1b", 0, 0, 0.5], ["B", "2h", 0.5, 0.5, 0.1036], ["B", "2h", 0.5, 0.5, 0.4008], ["B", "8t", 0.2023, 0.5, 0.2538]], "relaxed_in": "r²SCAN", "starting_structure": "a calculated one from the Materials Project"}, "values": {"filled_shells": {"Ba 5p": {"electrons_per_atom": 5.9, "centre_eV": -13.08, "lower_mark_eV": -13.7, "upper_mark_eV": -8.9}, "La 5d": {"electrons_per_atom": 1.6, "centre_eV": -4.6, "lower_mark_eV": -9.9, "upper_mark_eV": -0.6}, "La 4f": {"electrons_per_atom": 0.2, "centre_eV": -2.91, "lower_mark_eV": -6.7, "upper_mark_eV": -0.4}, "B 2p": {"electrons_per_atom": 2.5, "centre_eV": -5.31, "lower_mark_eV": -11.8, "upper_mark_eV": -2.4}}, "states_at_the_fermi_level_per_eV_per_atom": 0.081, "mean_states_per_eV_per_atom_in_ranges_from_the_fermi_level": {"−1.5 to 0 eV": 0.051, "−0.3 to 0 eV": 0.071, "0 to 0.3 eV": 0.087, "0 to 1.5 eV": 0.18}, "shares_at_the_fermi_level_percent": {"B 2p": 49, "La 5d": 29, "Ba 5d": 11, "La 4f": 9, "the rest": 3}, "states_at_the_fermi_level_per_eV_per_atom_of_its_element": {"Ba 5d": 0.13, "La 5d": 0.32, "La 4f": 0.098, "B 2p": 0.046}}, "ground_state": {"method": "r²SCAN", "program": "our DFT code", "energy_above_hull_meV_per_atom": 0, "magnetic_order": "none"}, "notes_on_the_results": {"notes": ["Within 1.5 eV of the Fermi level the density of states, per eV and atom and averaged over about 0.1 eV, is highest (0.50) at the upper end of that range. Within 1.5 eV of the Fermi level it is lowest (0.034) at −1.15 eV."]}, "run_times": {"this_property": ["Our DFT code, r²SCAN single point with density of states, 2 runs (14 atoms, 405 k-points, 2,048-point k-mesh for the density of states): 13 to 14 s each on 16 vCPUs (AMD EPYC).", "Of these, the runs added for the analysis of the shells (methods run: r²SCAN) used 3.5 vCPU-minutes.", "Of these, the runs added for the analysis of the Fermi level (methods run: r²SCAN) used 3.7 vCPU-minutes.", "A calculation may also rest on runs that weren't added for it."]}}